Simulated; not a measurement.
{"series": "Guests put into the same voids of amorphous Ta₅₀N₃₂O₁₈, in which only the guest changes", "guest": "Bi", "host": "amorphous Ta₅₀N₃₂O₁₈", "what": "One extra Bi atom, put in turn into each cell's roomiest void and the roomiest that lies 4.5 Å or more from that, and the lowest way that was found out of the place in which it comes to rest. That can be the site of a host atom, which it has pushed away. These are single hops, often uphill or with neighbours moving too, and not a path across the film.", "method": "Plane-wave PAW DFT in our DFT code, in neutral cells at the host's own lattice, with a Gaussian smearing of 0.1 eV and no vibrational terms. r²SCAN relaxed the atoms to about 0.025 eV/Å, and ran climbing-image elastic bands to 0.06, at the one k-point (¼, ¼, ¼) and without the program's default test that a top has only one unstable direction. Its energies are single points with a search for lower electronic states, on a shifted 2×2×2 mesh, with a smooth cutoff centred on 540 eV, and are extrapolated to no smearing. PBEsol and RPBE have the same structures, scaled to the host's volume in that functional, with no relaxation or search of their own, so a very low barrier can come out negative. They start from r²SCAN's state, or for a foreign guest from V to Ni afresh, with a moment on it.", "search": "The learned potential PET-MAD-S 1.6 let the guest fall, up to six times, to any lower state that it found within 2 Å or behind a barrier under 0.3 eV. It then pulled it in up to 16 directions until it rested in a well 2 Å or more away, and relaxed up to six of those paths. r²SCAN ran up to four of the lowest. From r²SCAN's start, another learned potential then made bands to up to 32 points around the guest, and r²SCAN ran up to three of the lowest. Where r²SCAN met a lower start, both searches proposed again from there, for up to six rounds in all. r²SCAN's lowest band from the last start that moves the guest 1.8 Å or more is given, with any that ends in a well preferred.", "definitions": "The solution energy is the cell's with the guest, less the host's and that of an atom of the guest's element. Where the host relaxed to a lower state once the guest was taken out, that state is the reference (host_settled_by_eV). The barrier is the path's top over its start, and the top over the element is the sum of those two. Any settling of the glass along the path counts in its top and end. Where the guest's resting place includes the chief moves of a still lower state, which the same cell reached once a guest was taken out in another run, that one is the reference (host_settled_in_another_run_by_eV). An element's reference is its crystal, relaxed in each functional: rhombohedral Bi. A rate is (kT/h) exp(−barrier/kT), with that prefactor assumed, for a guest that is already at the start. It ignores the hop back, and so is no rate of diffusion. Neighbours lie within 0.45 Å of the sum of the two covalent radii. Charges and volumes are Bader's, and are null where the program warned of unstable basins at or beside the guest, and for Be, whose charges proved erratic. Moments are Hirshfeld's, and in a host that is otherwise no magnet a small one on the cell alone may be an artefact. atoms_near lists those within 3.6 Å of the guest, by their x, y and z from it in Å. band is at the one k-point, and gives each image's distance of the guest from its start in Å, and its energy in eV. Of the other bands, an unfinished one was usually stopped as too high, so its top is no saddle, and one to no well ends under 0.05 eV below its top. band's_warnings are the program's own codes. estimated_change_at_a_relaxed_volume_eV comes from the pressures and the bulk modulus, and isn't included in any value.", "lab_check": "This missed its check. It rests on three loose measurements of Cu's activation energy, with a mark of 25% on average. The last probably includes the energy of solution, and our mean top over the element is 58% under it. We found no value that we could use for amorphous Ta–N, Ta–Si–N, Ti–Si–N, W–N or a carbide. In 32 scored cases in metallic glasses the same barrier was on average 53% off, and too low in all. So these single hops' barriers and rates shouldn't be taken for those of long-range diffusion. No solution energy was checked.", "known_errors": "Sites differ, so in nitrides and carbides a case's mean solution energy has a standard error of about 0.24 eV (34% of its typical size), and its mean barrier one of 0.23 eV (18%). In other hosts those are 0.16 eV (26%) and 0.18 eV (16%). A missed path leaves a barrier too high, and a missed site leaves a solution energy too high and usually its barrier too low. A settling of the glass that no run exposed counts as binding, and leaves a solution energy too low. The later rounds of the search lowered the first round's top by over 0.1 eV in 161 of 791 voids. In 5% of hops the motion across the top is chiefly the host's, so the barrier of the guest's own step may differ. In 15 cases, a search twice as hard from another seed moved 90 solution energies by a mean of 0.24 eV (31% of their mean size): 22 down and 14 up by over 0.1 eV, and at worst by 2.0. It moved 88 barriers by a mean of 0.29 eV (22% of their mean size): 22 down and 24 up by over 0.1 eV, and at worst by 2.5. It moved those 15 cases' mean barriers by a mean of 0.16 eV (12% of their mean size). Going from the one k-point to the mesh moved 1309 barriers of voids and vacancies by a mean of 0.05 eV (5% of their mean size), and a 3×3×3 mesh then moved 16 voids' barriers by a mean of 0.02 eV (1% of their mean size). VASP's r²SCAN, on the same structures, differed from 23 barriers by a mean of 0.005 eV (0.5% of their mean size). The test of a top's order left 13 voids' barriers unchanged, 12 of them in metallic glasses. Three more, in trial cells of nitrides, gave no comparison, as the repeat found a lower start. No larger cell was tried.", "the_host": {"cells": "3 periodic cells with no surface, chosen from four or five for a low energy and no strong Bragg peak, though so small a cell can be partly ordered or demixed. Learned potentials quenched them from the melt (NEP89, under 1 GPa, at about 100 and 600 K/ps; PET-MAD-S 1.6 at about 300 K/ps), with springs to keep hot anions from pairing. The learned PET-MAD-S 1.6 annealed each briefly and kept whichever of 410 or more local disturbances, swaps of unlike atoms among them, lowered it, and r²SCAN relaxed it to about zero stress. Such a glass can still settle further, and a deposited film can be more porous, less pure or crystalline.", "atoms_in_a_cell": {"N": 36, "O": 20, "Ta": 56}, "in_r²SCAN_without_spin": {"density_g_cm3": 13.16, "one_cell's_rough_bulk_modulus_GPa": 230, "states_at_the_Fermi_level_per_eV_and_atom": 0.28, "mean_Bader_charges_e": {"N": -1.71, "O": -1.29, "Ta": 1.56}}}, "over_the_voids": {"solution_energy_eV": {"count": 6, "mean": {"r²SCAN": 2.08, "PBEsol": 1.63, "RPBE": 2.57}, "r²SCAN's_range": [2.94], "r²SCAN's_standard_error": 0.31, "methods'_agreement_beyond_0.05_eV": {"on_each_member's_sign": {"agree": 6, "disagree": 0}, "on_each_pair's_order": {"agree": 13, "disagree": 1, "too_close_to_tell": 1}}}, "barrier_eV": {"count": 5, "mean": {"r²SCAN": 2.46, "PBEsol": 2.28, "RPBE": 2.05}, "r²SCAN's_range": [2.09, 3.43], "r²SCAN's_standard_error": 0.25, "methods'_agreement_beyond_0.05_eV": {"on_each_member's_sign": {"agree": 5, "disagree": 0}, "on_each_pair's_order": {"agree": 4, "disagree": 3, "too_close_to_tell": 3}}}, "top_over_the_element_eV": {"count": 5, "mean": {"r²SCAN": 4.5, "PBEsol": 3.9, "RPBE": 4.57}, "r²SCAN's_range": [3.7, 5.14], "r²SCAN's_standard_error": 0.26, "methods'_agreement_beyond_0.05_eV": {"on_each_member's_sign": {"agree": 5, "disagree": 0}, "on_each_pair's_order": {"agree": 7, "disagree": 3}}}}, "voids": [{"cell": 1, "solution_energy_eV": {"r²SCAN": 2.94, "PBEsol": 2.51, "RPBE": 3.33}, "barrier_eV": {"r²SCAN": 2.2, "PBEsol": 2.16, "RPBE": 1.75}, "top_over_the_element_eV": {"r²SCAN": 5.14, "PBEsol": 4.67, "RPBE": 5.08}, "end_over_start_eV": {"r²SCAN": 1.35, "PBEsol": 1.32, "RPBE": 0.95}, "log10_of_the_hop's_rate_per_s": {"100 °C": {"r²SCAN": -16.8, "PBEsol": -16.3, "RPBE": -10.7, "spread": 6.1}, "400 °C": {"r²SCAN": -3.3, "PBEsol": -3.0, "RPBE": 0.1, "spread": 3.4}}, "in_r²SCAN": {"start's_distance_from_the_void_Å": 2.9, "at_the_start": {"neighbours": {"Ta": {"count": 7, "shortest_Å": 2.74, "mean_Å": 3.06}}, "charge_e": -0.83, "volume_Å³": 30.4, "moment_μB": 0.0}, "host_atoms_displaced_over_1_Å_at_the_start": {"N": 1, "O": 1, "Ta": 2}, "rise_in_the_cell's_pressure_on_insertion_GPa": 4.13, "estimated_change_at_a_relaxed_volume_eV": {"solution_energy": -0.32, "barrier": -0.32}, "at_the_top": {"neighbours": {"Ta": {"count": 8, "shortest_Å": 2.73, "mean_Å": 3.02}}, "charge_e": -0.8, "volume_Å³": 27.5, "moment_μB": 0.0, "atoms_near": "Ta -0.32 2.66 -0.55; Ta -0.41 -2.73 0.47; Ta 0.40 -1.75 -2.18; Ta 0.57 0.14 2.83; O -1.19 -0.52 -2.64; O 0.17 2.00 -2.21; Ta -2.41 -1.29 -1.22; Ta 2.59 -1.38 0.78; O -1.35 0.82 2.62; N 2.31 0.38 2.04; O -0.19 2.73 1.46; N 1.07 -2.09 2.05; O -2.24 2.38 0.27; Ta 1.91 1.09 -2.50; Ta 3.28 1.36 0.47"}, "moving_most_across_the_top": "N, 3.1 Å from the guest", "at_the_end": {"neighbours": {"Ta": {"count": 8, "shortest_Å": 2.72, "mean_Å": 2.97}}, "charge_e": -0.87, "volume_Å³": 27.3, "moment_μB": 0.0}, "jump_Å": 2.41, "neighbours_left_behind": 3, "other_atoms_that_moved_over_1_Å": ["N 2.6", "O 1.3", "Ta 1.1"], "band": [[0.0, 0.0], [0.1, 0.33], [0.5, 0.78], [1.0, 1.64], [1.3, 1.88], [1.5, 2.01], [1.7, 1.64], [1.9, 1.96], [2.1, 2.25], [2.3, 1.92], [2.4, 1.41]], "other_bands'_tops_eV": ["3.21", "3.77 (unfinished)"], "moved_with_spin": false, "rise_in_the_cell's_pressure_from_start_to_top_GPa": 1.72}}, {"cell": 1, "solution_energy_eV": {"r²SCAN": 2.09, "PBEsol": 1.69, "RPBE": 2.47}, "barrier_eV": {"r²SCAN": 2.26, "PBEsol": 1.91, "RPBE": 1.77}, "top_over_the_element_eV": {"r²SCAN": 4.35, "PBEsol": 3.61, "RPBE": 4.24}, "end_over_start_eV": {"r²SCAN": 1.78, "PBEsol": 1.28, "RPBE": 1.48}, "log10_of_the_hop's_rate_per_s": {"100 °C": {"r²SCAN": -17.7, "PBEsol": -13.0, "RPBE": -11.0, "spread": 6.7}, "400 °C": {"r²SCAN": -3.8, "PBEsol": -1.2, "RPBE": -0.1, "spread": 3.7}}, "in_r²SCAN": {"start's_distance_from_the_void_Å": 1.5, "at_the_start": {"neighbours": {"O": {"count": 2, "shortest_Å": 2.35, "mean_Å": 2.39}, "Ta": {"count": 5, "shortest_Å": 2.84, "mean_Å": 3.09}}, "charge_e": 0.3, "volume_Å³": 24.1, "moment_μB": 0.0, "atoms_near": "O -1.30 -0.21 -1.94; O 0.03 2.07 1.28; O -0.23 -2.76 -0.38; Ta -0.30 2.73 -0.70; Ta -2.42 -0.80 1.53; N -0.75 -1.71 2.35; Ta 1.23 -1.74 2.16; O 2.65 -0.42 1.46; O 1.81 2.35 -0.75; O 1.25 0.45 -2.87; Ta 2.96 -1.26 -0.33; O -1.89 0.88 2.62; Ta -3.03 0.66 -1.30; O 0.81 0.37 3.46"}, "host_atoms_displaced_over_1_Å_at_the_start": {"O": 1}, "rise_in_the_cell's_pressure_on_insertion_GPa": 2.35, "estimated_change_at_a_relaxed_volume_eV": {"solution_energy": -0.1, "barrier": -0.27}, "at_the_top": {"neighbours": {"O": {"count": 2, "shortest_Å": 2.32, "mean_Å": 2.38}, "Ta": {"count": 5, "shortest_Å": 2.78, "mean_Å": 3.25}}, "charge_e": 0.44, "volume_Å³": 25.7, "moment_μB": 0.0, "atoms_near": "O 2.26 -0.51 0.19; O -1.62 1.76 0.39; O 0.03 2.11 -1.73; Ta -0.44 -2.41 1.32; O 1.29 2.40 0.68; Ta 1.66 -1.90 -1.24; O -2.32 0.33 -2.05; O -0.74 0.35 3.11; O -1.58 -2.89 -0.67; N 1.03 -1.96 2.56; Ta -1.97 2.43 -1.55; O -0.11 0.14 -3.52; N -2.33 -1.98 1.76; Ta 1.35 1.33 -3.03"}, "moving_most_across_the_top": "O, 2.8 Å from the guest", "at_the_end": {"neighbours": {"O": {"count": 2, "shortest_Å": 2.32, "mean_Å": 2.32}, "Ta": {"count": 6, "shortest_Å": 2.89, "mean_Å": 3.22}}, "charge_e": 0.32, "volume_Å³": 26.2, "moment_μB": 0.0}, "jump_Å": 2.15, "neighbours_left_behind": 4, "other_atoms_that_moved_over_1_Å": ["O 1.6", "O 1.3", "O 1.0"], "band": [[0.0, 0.0], [0.0, 0.32], [0.0, 0.96], [0.2, 0.92], [0.5, 1.12], [0.8, 1.29], [1.3, 1.36], [1.5, 1.56], [1.6, 2.25], [2.0, 1.86], [2.1, 1.74]], "other_bands'_tops_eV": ["3.32 (unfinished)", "7.56 (unfinished)"], "moved_with_spin": false, "rise_in_the_cell's_pressure_from_start_to_top_GPa": 2.13}}, {"cell": 2, "solution_energy_eV": {"PBEsol": 0.06, "RPBE": 1.43}, "barrier_eV": {"r²SCAN": 3.43, "PBEsol": 3.1, "RPBE": 2.97}, "top_over_the_element_eV": {"r²SCAN": 4.28, "PBEsol": 3.17, "RPBE": 4.4}, "end_over_start_eV": {"r²SCAN": 3.11, "PBEsol": 2.77, "RPBE": 2.72}, "log10_of_the_hop's_rate_per_s": {"100 °C": {"r²SCAN": -33.4, "PBEsol": -29.0, "RPBE": -27.2, "spread": 6.2}, "400 °C": {"r²SCAN": -12.5, "PBEsol": -10.1, "RPBE": -9.1, "spread": 3.4}}, "in_r²SCAN": {"start's_distance_from_the_void_Å": 1.0, "at_the_start": {"neighbours": {"Ta": {"count": 5, "shortest_Å": 2.85, "mean_Å": 2.99}}, "charge_e": -0.36, "volume_Å³": 30.5, "moment_μB": 0.0, "atoms_near": "O 1.07 2.61 -0.37; Ta 1.42 -0.67 2.38; Ta 0.08 -2.80 0.75; Ta 2.66 1.29 0.21; Ta 2.39 -1.80 -0.56; O 0.08 1.35 -2.73; O -1.78 -2.20 1.34; Ta 1.21 -0.25 -2.92; O -1.82 2.03 1.70; O -2.46 -1.44 -1.52; O -3.27 0.06 0.36; O -0.50 -0.36 3.36"}, "host_atoms_displaced_over_1_Å_at_the_start": {"N": 1, "O": 3, "Ta": 1}, "rise_in_the_cell's_pressure_on_insertion_GPa": 1.6, "estimated_change_at_a_relaxed_volume_eV": {"solution_energy": -0.06, "barrier": -0.06}, "at_the_top": {"neighbours": {"O": {"count": 1, "shortest_Å": 2.43, "mean_Å": 2.43}, "Ta": {"count": 5, "shortest_Å": 2.76, "mean_Å": 3.16}}, "charge_e": 0.12, "volume_Å³": 29.0, "moment_μB": 0.0, "atoms_near": "O 2.33 0.51 -0.46; O -1.58 -0.97 2.03; Ta 0.47 -1.82 2.02; O 0.01 1.85 -2.15; Ta 1.47 0.33 -2.42; O -0.99 1.54 2.62; O -2.65 -1.84 -0.13; O 2.45 -1.39 -1.78; Ta 3.06 -1.26 0.45; O -3.01 1.50 0.15; Ta 0.30 3.31 -0.67; N -0.46 -3.32 0.55; Ta 0.82 -2.63 -2.10"}, "moving_most_across_the_top": "the guest", "at_the_end": {"neighbours": {"O": {"count": 2, "shortest_Å": 2.32, "mean_Å": 2.41}, "Ta": {"count": 7, "shortest_Å": 2.77, "mean_Å": 3.14}}, "charge_e": 0.2, "volume_Å³": 26.4, "moment_μB": 0.0}, "jump_Å": 3.08, "neighbours_left_behind": 3, "other_atoms_that_moved_over_1_Å": ["O 1.4", "Ta 1.3", "Ta 1.1"], "band": [[0.0, 0.0], [0.3, 0.51], [0.2, 1.34], [0.4, 1.78], [1.0, 2.72], [2.0, 3.36], [3.1, 3.06]], "other_bands'_tops_eV": ["4.07", "4.35 (unfinished)"], "moved_with_spin": false, "rise_in_the_cell's_pressure_from_start_to_top_GPa": 0.72}}, {"cell": 2, "solution_energy_eV": {"r²SCAN": 2.71, "PBEsol": 2.63, "RPBE": 3.28}, "barrier_eV": {"r²SCAN": 2.3, "PBEsol": 2.19, "RPBE": 1.88}, "top_over_the_element_eV": {"r²SCAN": 5.01, "PBEsol": 4.81, "RPBE": 5.16}, "end_over_start_eV": {"r²SCAN": -0.83, "PBEsol": -1.52, "RPBE": -0.92}, "log10_of_the_hop's_rate_per_s": {"100 °C": {"r²SCAN": -18.2, "PBEsol": -16.6, "RPBE": -12.5, "spread": 5.7}, "400 °C": {"r²SCAN": -4.1, "PBEsol": -3.2, "RPBE": -0.9, "spread": 3.2}}, "in_r²SCAN": {"start's_distance_from_the_void_Å": 1.5, "at_the_start": {"neighbours": {"Ta": {"count": 8, "shortest_Å": 2.71, "mean_Å": 3.04}}, "charge_e": -0.88, "volume_Å³": 28.3, "moment_μB": 0.0, "atoms_near": "Ta -0.77 -0.60 -2.53; Ta 1.33 -1.31 2.09; O 0.29 0.38 2.82; Ta -1.10 2.20 -1.62; Ta -1.60 -0.59 2.47; Ta 1.79 -2.33 -0.84; Ta -1.64 2.21 1.37; O 2.88 -0.63 -1.35; Ta 2.52 1.42 -1.55; N 0.18 3.02 1.41; O 2.79 0.21 1.82; N -2.29 -1.79 -1.68; O -2.63 2.15 -0.31; Ta 1.72 1.92 2.29; O 0.02 -3.18 -1.36; N 1.00 2.74 -2.03"}, "host_atoms_displaced_over_1_Å_at_the_start": {"N": 2, "O": 2, "Ta": 3}, "rise_in_the_cell's_pressure_on_insertion_GPa": 3.28, "estimated_change_at_a_relaxed_volume_eV": {"solution_energy": -0.22, "barrier": -0.14}, "at_the_top": {"neighbours": {"Ta": {"count": 7, "shortest_Å": 2.63, "mean_Å": 2.97}}, "charge_e": -0.82, "volume_Å³": 29.8, "moment_μB": 0.0, "cell's_moment_μB": 0.4, "atoms_near": "Ta -0.34 -0.56 2.55; Ta 0.23 1.89 -1.94; Ta 0.91 -0.91 -2.43; O 1.59 -2.20 -0.78; Ta -0.26 2.60 1.09; N -1.02 -1.79 -2.17; N -1.01 -2.34 1.57; O 1.68 0.41 2.56; Ta -1.87 -2.44 -0.39; O -1.06 2.92 -0.64; O -0.53 1.55 2.75; Ta 2.53 -1.32 1.70; Ta -1.92 -0.14 -2.83; O -3.03 0.93 -1.64"}, "moving_most_across_the_top": "O, 2.8 Å from the guest", "at_the_end": {"neighbours": {"N": {"count": 1, "shortest_Å": 2.51, "mean_Å": 2.51}, "O": {"count": 1, "shortest_Å": 2.36, "mean_Å": 2.36}, "Ta": {"count": 6, "shortest_Å": 2.77, "mean_Å": 3.12}}, "charge_e": 0.37, "volume_Å³": 24.7, "moment_μB": 0.0}, "jump_Å": 2.93, "neighbours_left_behind": 4, "other_atoms_that_moved_over_1_Å": ["O 2.6", "Ta 2.0", "Ta 1.8", "Ta 1.5", "N 1.3", "N 1.2"], "band": [[0.0, 0.0], [0.1, 0.34], [0.7, 1.19], [1.4, 2.18], [2.0, 1.24], [2.3, 0.68], [2.5, 0.14], [2.8, -0.38], [2.6, -0.78], [2.7, -0.57], [2.9, -0.85]], "other_bands'_tops_eV": ["2.71 (unfinished)"], "moved_with_spin": false, "rise_in_the_cell's_pressure_from_start_to_top_GPa": 0.97}}, {"cell": 3, "solution_energy_eV": {"r²SCAN": 1.61, "PBEsol": 1.22, "RPBE": 2.08}, "barrier_eV": {"r²SCAN": 2.09, "PBEsol": 2.03, "RPBE": 1.87}, "top_over_the_element_eV": {"r²SCAN": 3.7, "PBEsol": 3.25, "RPBE": 3.96}, "end_over_start_eV": {"r²SCAN": 1.69, "PBEsol": 1.5, "RPBE": 1.46}, "log10_of_the_hop's_rate_per_s": {"100 °C": {"r²SCAN": -15.3, "PBEsol": -14.5, "RPBE": -12.4, "spread": 2.9}, "400 °C": {"r²SCAN": -2.5, "PBEsol": -2.0, "RPBE": -0.9, "spread": 1.6}}, "host_settled_by_eV": {"r²SCAN": 0.21}, "in_r²SCAN": {"start's_distance_from_the_void_Å": 1.3, "at_the_start": {"neighbours": {"N": {"count": 1, "shortest_Å": 2.32, "mean_Å": 2.32}, "O": {"count": 1, "shortest_Å": 2.47, "mean_Å": 2.47}, "Ta": {"count": 3, "shortest_Å": 3.08, "mean_Å": 3.2}}, "charge_e": 0.83, "volume_Å³": 26.6, "moment_μB": 0.0}, "host_atoms_displaced_over_1_Å_at_the_start": {"O": 1, "Ta": 1}, "rise_in_the_cell's_pressure_on_insertion_GPa": 0.17, "estimated_change_at_a_relaxed_volume_eV": {"solution_energy": -0.01, "barrier": -0.19}, "at_the_top": {"neighbours": {"Ta": {"count": 5, "shortest_Å": 2.83, "mean_Å": 2.98}}, "charge_e": -0.31, "volume_Å³": 30.1, "moment_μB": 0.0, "atoms_near": "Ta -1.49 -0.65 2.31; Ta -2.20 1.75 0.55; O 2.05 -1.68 1.10; N 0.29 -2.44 -1.56; N -1.37 2.36 -1.19; O 1.72 2.42 0.23; Ta 2.22 -1.83 -0.91; O 2.91 0.09 -0.83; Ta -1.49 -2.64 -0.41; O -2.94 -0.10 0.89; Ta 1.62 -0.31 2.65; N -1.73 1.64 2.60; O 1.15 1.78 2.84"}, "moving_most_across_the_top": "O, 2.9 Å from the guest", "at_the_end": {"neighbours": {"Ta": {"count": 6, "shortest_Å": 2.81, "mean_Å": 3.03}}, "charge_e": -0.46, "volume_Å³": 29.8, "moment_μB": 0.0}, "jump_Å": 2.9, "neighbours_left_behind": 5, "other_atoms_that_moved_over_1_Å": ["O 2.0", "O 1.4", "O 1.2"], "band": [[0.0, 0.0], [0.7, 0.2], [0.8, 0.29], [0.8, 0.57], [1.1, 0.97], [1.6, 1.37], [2.3, 1.49], [2.6, 2.09], [2.7, 2.15], [2.8, 1.71], [2.9, 1.74]], "band's_warnings": ["neb_end_point"], "other_bands'_tops_eV": ["2.97 (unfinished)", "3.00 (unfinished)"], "moved_with_spin": false, "rise_in_the_cell's_pressure_from_start_to_top_GPa": 2.37}}, {"cell": 3, "took_the_site_of_a_host_atom": "Ta", "no_barrier": "The search confirmed no path to another well. That sets no bound on its barrier.", "solution_energy_eV": {"PBEsol": 1.7, "RPBE": 2.82}, "host_settled_in_another_run_by_eV": {"r²SCAN": 0.21}, "in_r²SCAN": {"start's_distance_from_the_void_Å": 2.8, "at_the_start": {"neighbours": {"Ta": {"count": 9, "shortest_Å": 2.85, "mean_Å": 3.17}}, "charge_e": -0.67, "volume_Å³": 28.3, "moment_μB": 0.0, "atoms_near": "Ta 1.78 1.73 1.41; Ta 1.36 -1.61 -2.05; Ta 2.34 1.15 -1.53; Ta -2.72 -0.39 1.29; O -1.27 -0.06 2.79; N -0.12 -2.96 -0.88; Ta -0.49 3.12 -0.68; Ta -0.28 1.29 -2.95; Ta 1.18 -2.88 0.98; O -2.02 0.22 -2.56; Ta 0.96 -0.68 3.13; N -2.92 -1.94 -0.20; N 1.54 0.20 -3.21; Ta -1.62 -3.04 0.96; N -0.21 -2.46 2.59; N -3.50 0.83 -0.18"}, "host_atoms_displaced_over_1_Å_at_the_start": {"N": 4, "O": 1, "Ta": 1}, "rise_in_the_cell's_pressure_on_insertion_GPa": 2.27, "estimated_change_at_a_relaxed_volume_eV": {"solution_energy": -0.16}}}], "run_times": ["a search for paths on the learned potential PET-MAD-S 1.6 (113 atoms): 5,469 s on 16 vCPUs (AMD EPYC).", "r²SCAN relaxations and elastic bands in our DFT code, for a guest in a void, 15 runs (113 atoms): 23 to 132 s each on one H100.", "searches for saddles and their ends with a learned potential, and not DFT, 8 runs (113 atoms): 15 to 79 s each on one shared H100.", "a search for paths on the learned potential PET-MAD-S 1.6, 4 runs (113 atoms): 1,541 to 3,162 s each on 4 vCPUs (AMD EPYC, Intel Xeon).", "searches for lower electronic states, and single points in r²SCAN, PBEsol and RPBE, in our DFT code, 8 runs (112 to 113 atoms): 52 to 175 s each on one H100.", "r²SCAN relaxation of an element's crystal in our DFT code (2 atoms): 21 s on 8 vCPUs (AMD EPYC).", "PBEsol relaxation of an element's crystal in our DFT code (2 atoms): 24 s on 8 vCPUs (AMD EPYC 9755).", "RPBE relaxation of an element's crystal in our DFT code (2 atoms): 17 s on 8 vCPUs (AMD EPYC).", "searches for lower electronic states, and single points in r²SCAN, PBEsol and RPBE, in our DFT code, 2 runs (112 atoms): 53 to 59 s each on one H200."]}